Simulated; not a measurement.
{"formula": "AgCrS2", "space_group": "R3m", "property": "piezoelectric response", "method": {"name": "r²SCAN, from the Berry phases and stresses of strained cells, the Born charges and the vibrations at Γ, at 0 K, with those charges from Berry phases, and with the electronic permittivity in PBEsol+U (U = 2.8 eV on Cr), in its magnetic order", "program": "dft", "known_error": "In our tests of r²SCAN on three crystals like wurtzite, d₃₃ was 2 to 20% from the measured one, and a soft crystal's coefficients, or those whose electrons' and atoms' parts largely cancel, can be much further off; none of those tests was on a magnet."}, "notes": ["The coefficients are the independent ones of one domain, in Voigt's notation, with x along a and y in the plane of a and b. e is for a held strain, and d for a free crystal.", "The remaining notes are on the crystal's structure and ground state.", "A real form can lie above another if it is made at high pressure or temperature. DFT can also misrank two forms, as r²SCAN puts rutile above anatase, and hcp Co above bcc.", "r²SCAN can choose the wrong magnetic order, or give one to a crystal that really has none."], "caution": "Some of these results are doubtful; see the notes after them.", "structure": {"cell": {"a": 3.529, "c": 20.387}, "sites": [["Ag", "3a", 0, 0, 0], ["Cr", "3a", 0, 0, 0.1537], ["S", "3a", 0, 0, 0.4206], ["S", "3a", 0, 0, 0.8816]], "relaxed_in": "r²SCAN", "starting_structure": "a measured one from the Crystallography Open Database"}, "values": {"largest_longitudinal_e_C_per_m2": 0.46, "largest_longitudinal_d_pC_per_N": 6.2, "largest_shear_d_pC_per_N": 12.4, "size_of_hydrostatic_d_pC_per_N": 1.2, "largest_longitudinal_g_mV_m_per_N": 35.2, "largest_thickness_coupling_k2_percent": 0.9, "largest_shear_thickness_coupling_k2_percent": 1.8, "largest_clamped_film_e31f_C_per_m2": 0.51, "largest_harvesting_figure_GPa": 1.3, "e_C_per_m2": {"e15": -0.22, "e22": -0.36, "e31": -0.04, "e33": -0.36}, "d_pC_per_N": {"d15": -9.5, "d22": -4.0, "d31": 0.6, "d33": -2.4}, "elastic_constants_GPa": {"C11": 130, "C12": 47.2, "C13": 60.4, "C33": 178, "C44": 21.2, "C14": -2.8}}, "ground_state": {"method": "r²SCAN", "program": "dft", "energy_above_hull_meV_per_atom": 13, "magnetic_order": "antiferromagnetic"}, "notes_on_the_results": {"notes": ["Perturbation theory here doesn't take r²SCAN with spin, so the electronic permittivity, on which k² and g rest in part, is PBEsol+U's. HSE06 gave no electronic permittivity. The response to a field didn't converge with the k-points of our usual mesh, and no finer one was run. So PBEsol stood in for HSE06, with a U of 2.8 eV on Cr. In our tests PBEsol+U's value was 8 to 34% above HSE06's in seven magnets, and 81% in one with a narrow gap, so it doesn't compare well with another crystal's in HSE06.", "The longitudinal e is largest in size along (x, y, z) = (0.00, 0.90, 0.43), at −0.46 C/m². Of that, −0.26 comes from the electrons with the atoms held, and −0.20 from the atoms' shifts, to which the vibration at 245 cm⁻¹ (97% S, by kinetic energy) gives −0.16.", "A plate's most nearly longitudinal thickness vibration has a coupling k² of up to 0.9%, with the plate's normal along (x, y, z) = (0.00, 0.84, 0.54). Along it, the static permittivity with the cell held is 19.4, and the stiffness against stretching is 127 GPa. A shear thickness vibration's k² is up to 1.8%, with the normal along a. Its motion is along (x, y, z) = (0.00, 0.99, −0.15), with an e of 0.39 C/m² in size and a stiffness at zero field of 41.8 GPa. The static permittivity along that normal is 22.2.", "In a film that its substrate holds in the plane, the transverse coefficient e₃₁,f, which is the charge on its faces for a stretch in the plane, is up to 0.51 C/m² in size, with the film's normal along (x, y, z) = (0.00, 0.96, 0.26). With that normal, e₃₁,f is +0.51 C/m² for a stretch along (x, y, z) = (1.00, 0.00, 0.00), against +0.32 for one across that. Of the +0.51, +0.21 comes from the electrons with the atoms held, and +0.30 from the atoms' shifts, to which the vibration at 32 cm⁻¹ (52% Ag, 25% S and 24% Cr, by kinetic energy) gives +0.27. The harvesting figure e₃₁,f²/ε is up to 1.3 GPa, with the normal along (x, y, z) = (0.00, 0.95, 0.31), where the film's relative permittivity is 21.5.", "In size, the largest longitudinal d is 6.2 pC/N, along (x, y, z) = (0.00, 0.89, 0.45). The largest voltage coefficient g of a plate with electrodes on its faces, which is d over the free crystal's permittivity, both along its normal, is 35.2 mV m/N, along (x, y, z) = (0.00, 0.80, 0.60). The largest shear coefficient of any cut is 12.4 pC/N in size, with the field along a, and the shear in a plane that contains the field. The hydrostatic coefficient, which is the polarisation that an equal pressure on all sides gives, is 1.2 pC/N in size. For a field along the polar axis, in whichever sense gives the larger result, the least of the three principal strain coefficients is −0.6 pC/N. That is no further from zero than its error of 0.8 pC/N, so its sign isn't settled.", "For comparison, the crystal was relaxed again and calculated wholly in PBEsol, with a U of 2.8 eV on Cr. Its volume there is 2.4% smaller. That gives a largest longitudinal e of 0.30 C/m² and d of 3.9 pC/N. That relaxation, and any run in PBEsol with phonons or Berry phases, count in this record's times, but not in its values.", "The remaining notes are on the crystal's structure and ground state.", "The crystal lies 13 meV per atom above another structure of this formula, one built by analogy with a form of AuCrS₂, in space group R-3m.", "Without a U, the gap in r²SCAN of a compound with moments on an open d shell can be several times too narrow."]}, "run_times": {"this_property": ["r²SCAN finite-difference Γ-point phonons with their ground state (8 atoms, 121 k-points, spin-polarised): 3.3 min on 16 vCPUs (AMD EPYC).", "r²SCAN single point with Berry-phase polarisation (8 atoms, 8×8×8 k-mesh, spin-polarised): 83 s on 4 vCPUs (AMD EPYC).", "r²SCAN single point with Berry-phase polarisation, 13 runs (8 atoms, spin-polarised): from 44 s (8×8×8 k-mesh) to 2.1 min (10×10×10 k-mesh) on 16 vCPUs (AMD EPYC), summing to 16 min.", "HSE06 single point (8 atoms, 49 k-points, spin-polarised): 13 s on 16 vCPUs (AMD EPYC).", "HSE06 DFPT permittivity and Born charges with their ground state (8 atoms, 49 k-points, spin-polarised): 10 min on 32 vCPUs (AMD EPYC).", "PBEsol+U single point, 3 runs (8 atoms, spin-polarised): from 6 s (100 k-points) to 12 s (289 k-points) on 4 vCPUs (AMD EPYC), summing to 26 s.", "PBEsol+U single point with band energies, 6 runs (8 atoms, 289 k-points, spin-polarised): from 10 s (bands at 11 k-points) to 28 s (bands at 112 k-points) on 4 vCPUs (AMD EPYC), summing to 1.8 min.", "PBEsol+U DFPT permittivity and Born charges with their ground state (8 atoms, 49 k-points, spin-polarised): 89 s on 4 vCPUs (AMD EPYC).", "PBEsol+U DFPT permittivity and Born charges with their ground state (8 atoms, 196 k-points, 448-point k-mesh for the field's response in a reduced basis, 1,920-point k-mesh for the sum of the electric susceptibility, spin-polarised): 4.9 min on 16 vCPUs (AMD EPYC).", "PBEsol+U relaxation (8 atoms, 100 k-points, spin-polarised, 5 steps): 12 s on 4 vCPUs (AMD EPYC).", "PBEsol+U DFPT Γ-point phonons, permittivity and Born charges with their ground state (8 atoms, 196 k-points, 448-point k-mesh for the field's response in a reduced basis, 1,920-point k-mesh for the sum of the electric susceptibility, spin-polarised): 7.8 min on 16 vCPUs (AMD EPYC).", "PBEsol+U single point with Berry-phase polarisation, 5 runs (8 atoms, 10×10×10 k-mesh, spin-polarised): 40 to 90 s each on 16 vCPUs (AMD EPYC), summing to 6.1 min.", "Together these used 16 vCPU-hours."]}}